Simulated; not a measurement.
{"formula": "Hf4Ir7Ge6", "space_group": "Im-3m", "property": "plasma frequency and Fermi velocity", "method": {"name": "r²SCAN", "program": "The DFT code and BoltzTraP2 26.3.1", "known_error": "In our tests on 28 metals, its plasma frequencies missed the measured ones by 13% in the median and were mostly too high, most of all in the magnets Fe and FeSn, at 1.7 and 2.6 times the measured."}, "notes": ["BoltzTraP2 interpolated the bands from 47 irreducible k-points. The sums over the Fermi surface are at 300 K, without spin–orbit coupling. The plasma frequency is Drude's, unscreened. All electrons are taken to have one mean free path λ, which isn't calculated. Correlations that make electrons heavier are left out."], "values": {"plasma_frequency_eV": 2.45, "rms_fermi_velocity_1e5_m_per_s": 4.37, "resistivity_times_mean_free_path_1e-16_ohm_m2": 36.6}, "structure": {"cell": {"a": 8.154}, "sites": [["Hf", "8c", 0.25, 0.25, 0.25], ["Ir", "2a", 0, 0, 0], ["Ir", "12d", 0.25, 0, 0.5], ["Ge", "12e", 0.3137, 0, 0]], "relaxed_in": "r²SCAN", "starting_structure": "a calculated one from the Alexandria database"}, "ground_state": {"method": "r²SCAN", "program": "dft", "energy_above_hull_meV_per_atom": 0, "magnetic_order": "none"}, "notes_on_the_results": {"notes": ["On their own k-mesh, these sums have 0.19 states per eV and atom at the Fermi level."]}, "run_times": {"this_property": ["r²SCAN single point with band energies (17 atoms, 6×6×6 k-mesh, bands at 20 k-points): 36 s on 4 vCPUs (Intel Xeon).", "r²SCAN single point with band energies, 2 runs (17 atoms, 6×6×6 k-mesh): 17 s (bands at 47 k-points) and 73 s (bands at 320 k-points) on 16 vCPUs (Intel Xeon).", "BoltzTraP2, band interpolation and Boltzmann transport, 2 runs (17 atoms, 3 bands): 2 s (20 irreducible k-points) and 2 s (47 irreducible k-points) on 4 vCPUs (AMD EPYC).", "Together these used 27 vCPU-minutes."]}}